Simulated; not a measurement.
{"formula": "BaCu2Si2O7", "space_group": "Pnma", "property": "dielectric response", "method": {"name": "r²SCAN finite displacements for the vibrations and the Born charges, by forces and Berry phases, and HSE06 perturbation theory for the electronic permittivity, at 0 K, in its magnetic order", "program": "dft", "known_error": "In our tests of this method on magnetic insulators in which HSE06 gave a value, most of them with a U, the electronic permittivity was typically 5% from the measured one (12 crystals, whose mean errors reached 10%), and the static one typically 7% (15, many measured at room temperature, whose mean errors reached 21%)."}, "notes": ["Perturbation theory here doesn't take r²SCAN with spin, so the electronic permittivity is HSE06's, on the same structure.", "The indices and the reflectance, at normal incidence, hold well below the gap and above the vibrations, and the polarisability is by Clausius and Mossotti's relation. A single permittivity is a mean over directions, and the single index and the reflectance follow from the mean electronic permittivity. The principal indices are listed lowest first, and the birefringence is their spread.", "Tensors have x along a and y in the plane of a and b, and a Born tensor is that of the atom at its site's listed position, with a row for each direction of the field. An element's sites are numbered in the structure's order.", "The listed frequencies are harmonic, at Γ and transverse, with each degenerate set given once. Stability away from Γ wasn't calculated.", "The remaining notes are on the crystal's structure and ground state.", "r²SCAN can choose the wrong magnetic order, or give one to a crystal that really has none."], "caution": "The crystal's structure or ground state is in some doubt; see the notes after the results.", "structure": {"cell": {"a": 6.854, "b": 13.147, "c": 6.939}, "sites": [["Ba", "4c", 0.0108, 0.25, 0.0393], ["Cu", "8d", 0.2241, 0.5037, 0.7882], ["Si", "8d", 0.0002, 0.634, 0.4774], ["O", "4c", 0.4044, 0.25, 0.9894], ["O", "8d", 0.0729, 0.1162, 0.7412], ["O", "8d", 0.1695, 0.1332, 0.3596], ["O", "8d", 0.1818, 0.5575, 0.5294]], "relaxed_in": "r²SCAN", "starting_structure": "a measured one from the Crystallography Open Database"}, "values": {"static_permittivity": 8.57, "electronic_permittivity": 3.15, "ionic_permittivity": 5.41, "refractive_index": 1.78, "principal_refractive_indices": [1.732, 1.788, 1.806], "birefringence": 0.074, "reflectance_below_the_gap": 0.078, "electronic_polarisability_Å3_per_formula_unit": 15.6, "static_permittivity_tensor": [[8.04, 0, 0], [0, 9.33, 0], [0, 0, 8.34]], "electronic_permittivity_tensor": [[3.0, 0, 0], [0, 3.2, 0], [0, 0, 3.26]], "born_charges_e": [{"site": "Ba", "mean": 2.8, "tensor": [[2.77, 0, -0.17], [0, 2.87, 0], [-0.16, 0, 2.76]]}, {"site": "Cu", "mean": 1.72, "tensor": [[1.37, 0.32, 0.69], [0.37, 1.76, -0.07], [0.74, -0.21, 2.03]]}, {"site": "Si", "mean": 3.29, "tensor": [[3.23, -0.31, 0.08], [0.33, 3.59, 0.19], [-0.14, 0.14, 3.05]]}, {"site": "O1", "mean": -2.12, "tensor": [[-1.78, 0, 0.1], [0, -3.3, 0], [-0.01, 0, -1.29]]}, {"site": "O2", "mean": -1.82, "tensor": [[-1.59, 0.24, -0.38], [0.33, -1.77, 0.12], [-0.36, 0.03, -2.1]]}, {"site": "O3", "mean": -1.8, "tensor": [[-1.85, 0.04, 0.37], [0.24, -1.82, -0.17], [0.49, -0.1, -1.73]]}, {"site": "O4", "mean": -1.73, "tensor": [[-1.67, 0.54, -0.14], [0.36, -1.54, 0.07], [-0.02, 0.07, -1.98]]}], "infrared_active_frequencies_cm-1": [74, 75, 87, 95, 96, 104, 123, 138, 139, 154, 158, 176, 193, 199, 208, 225, 259, 262, 281, 288, 297, 297, 320, 329, 332, 340, 364, 373, 432, 458, 462, 476, 516, 537, 541, 550, 551, 560, 600, 600, 664, 672, 829, 879, 891, 895, 904, 951, 958, 972, 979, 981], "permittivity_that_each_adds": [0.16, 0.25, 0.58, 0.3, 1.04, 0.54, 0.06, 0.0, 0.01, 0.0, 0.09, 0.03, 0.05, 0.01, 0.12, 0.03, 0.28, 0.0, 0.13, 0.0, 0.02, 0.05, 0.04, 0.15, 0.1, 0.0, 0.02, 0.01, 0.01, 0.14, 0.06, 0.0, 0.32, 0.01, 0.04, 0.01, 0.0, 0.02, 0.13, 0.0, 0.0, 0.05, 0.12, 0.01, 0.0, 0.08, 0.11, 0.13, 0.07, 0.03, 0.01, 0.0], "other_optical_frequencies_cm-1": [51, 68, 70, 70, 71, 74, 81, 83, 90, 93, 125, 126, 132, 139, 140, 153, 154, 157, 160, 160, 166, 177, 177, 179, 179, 189, 191, 207, 207, 207, 219, 224, 239, 244, 262, 273, 296, 318, 318, 320, 329, 332, 336, 340, 346, 354, 377, 388, 403, 422, 432, 445, 450, 459, 463, 472, 489, 516, 517, 534, 539, 547, 559, 567, 573, 574, 585, 597, 597, 673, 678, 820, 821, 853, 874, 890, 895, 903, 905, 922, 946, 954, 954, 958, 959, 960, 965, 968, 1017], "highest_polar_longitudinal_frequency_cm-1": 1035}, "ground_state": {"method": "r²SCAN", "program": "dft", "energy_above_hull_meV_per_atom": 6, "magnetic_order": "antiferromagnetic"}, "notes_on_the_results": {"notes": ["Of the 5.41 that the ions add to the mean permittivity, 1.04 comes from the vibration at 96 cm⁻¹ (kinetic energy 60% Ba and 24% O), 0.58 from that at 87 cm⁻¹ (78% Ba and 11% Cu) and 0.54 from that at 104 cm⁻¹ (69% Ba, 18% Cu and 11% O). The lowest vibration that adds 0.1 or more is at 74 cm⁻¹ (50% Cu, 37% O and 11% Si), and adds 0.16. The polar vibrations' mean frequency, weighted by what each adds and taken over inverse squares, is 120 cm⁻¹.", "The lowest optical vibration's kinetic energy is 38% Ba, 30% O and 29% Cu, and the highest one's 75% O and 25% Si.", "The structure's symmetry forbids piezoelectricity.", "For comparison, the crystal was relaxed again and calculated wholly in PBEsol, with a U of 7 eV on Cu. Its volume there is 0.6% smaller. Its gap on the k-mesh is then 2.18 eV. That gives a mean electronic permittivity of 3.77 and a static one of 9.80, with the lowest vibration at 59 cm⁻¹. That relaxation, and any run in PBEsol with phonons or Berry phases, count in this record's times, but not in its values.", "The remaining notes are on the crystal's structure and ground state.", "Without a U, the gap in r²SCAN of a compound with moments on an open d shell can be several times too narrow."]}, "run_times": {"this_property": ["r²SCAN finite-difference Γ-point phonons with their ground state (48 atoms, 24 k-points, spin-polarised): 29 min on 16 vCPUs (Intel Xeon).", "r²SCAN single point with Berry-phase polarisation, 39 runs (48 atoms, 75 k-points, spin-polarised): 38 s to 3.2 min each on 16 vCPUs, summing to 62 min.", "HSE06 single point (48 atoms, 8 k-points, spin-polarised): 90 s on 16 vCPUs (AMD EPYC).", "HSE06 DFPT permittivity and Born charges with their ground state (48 atoms, 8 k-points, further k-points of its own for the field's response, spin-polarised): 26 min on 32 vCPUs (Intel Xeon).", "PBEsol+U single point, 2 runs (48 atoms, 18 k-points, spin-polarised): 57 to 60 s each on 4 vCPUs (AMD EPYC).", "PBEsol+U single point (48 atoms, 64 k-points, spin-polarised): 50 s on 16 vCPUs (AMD EPYC).", "PBEsol+U search for the lowest filling of the orbitals (48 atoms, 8 k-points, spin-polarised, light settings): 1.7 min on 4 vCPUs (AMD EPYC).", "PBEsol+U relaxation (48 atoms, 18 k-points, spin-polarised, 7 steps): 53 s on 16 vCPUs (AMD EPYC).", "PBEsol+U single point with band energies, 3 runs (48 atoms, 64 k-points, spin-polarised): from 61 s (bands at 23 k-points) to 1.8 min (bands at 54 k-points) on 16 vCPUs (AMD EPYC), summing to 4.5 min.", "PBEsol+U DFPT Γ-point phonons, permittivity and Born charges with their ground state (48 atoms, 24 k-points, further k-points of its own for the field's response, spin-polarised): 11 min on 16 vCPUs (AMD EPYC).", "Together these used 43 vCPU-hours."]}}